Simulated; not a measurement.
{"formula": "Bi6WO12", "space_group": "R-3", "property": "point defect", "of": {"defect": "Nb on W's site"}, "method": {"name": "HSE06 supercell at one k-point, with the atoms held where r²SCAN+rVV10 left them after a search in PBEsol, and corrected for its size", "program": "VASP 6.6.1, with our DFT code for the band gap and the permittivities, and pydefect 0.10.1 for the correction"}, "notes": ["Charges from +1 to −1 were calculated, in a supercell of 76 atoms whose images lie 10.4 Å apart. There, at one mean-value k-point, away from Γ, VASP relaxed nine defect structures with PBEsol, and then, with r²SCAN+rVV10, the best at each charge that the defect held. A relaxation stops, often at its first step in the second functional, once it is predicted to gain under 4 meV more in the first or 8 meV in the second, and that gain is counted. One that runs out of steps may have up to 50 meV left. The size correction (after Kumagai and Oba) uses a static permittivity of 37 to 82 by axis.", "Where Nb has a partly filled d or f shell, its levels are less sure, since its structures and spins come from semilocal functionals, and a hybrid too can misplace such a shell.", "This Nb has no valence electron left to give once the defect's charge is −1, so at +1 the further holes are on the host's atoms. Only the nearest neighbours are listed, so longer bonds may be left out.", "In such a compound of Bi and W, HSE06's gap may be too wide as well as too narrow, and the levels' depths err with it.", "The remaining notes are on the crystal's structure and ground state.", "Without spin–orbit coupling, a wide gap in r²SCAN+rVV10 of an oxide of Bi is typically within about 10% of the measured edge of absorption.", "With spin–orbit coupling a gap in r²SCAN+rVV10 is usually too narrow, so it needn't be nearer the real one than the gap without."], "caution": "Some of these results are doubtful; see the notes after them.", "structure": {"cell": {"a": 10.357, "c": 9.315}, "sites": [["Bi", "18f", 0.0474, 0.2407, 0.6582], ["W", "3a", 0, 0, 0], ["O", "18f", 0.0423, 0.1704, 0.8835], ["O", "18f", 0.0398, 0.2012, 0.3869]], "relaxed_in": "r²SCAN+rVV10", "starting_structure": "a calculated one from the Alexandria database"}, "values": {"host_band_gap_eV": 3.33, "stable_charges": null, "transition_levels": [{"charges": "+1/-1", "above_valence_band_eV": null, "below_conduction_band_eV": null}]}, "ground_state": {"method": "r²SCAN+rVV10", "program": "our DFT code", "energy_above_hull_meV_per_atom": 16, "magnetic_order": "none"}, "notes_on_the_results": {"notes": ["VASP then ran HSE06 on two of the defect's structures and on the perfect cell, with the atoms held. Those are the states that were stable in r²SCAN or might become so, with any other spin that lay lowest in PBEsol but that neither of the two could hold, and the hybrid hasn't tested any other charge. The valence-band top is the perfect cell's highest level, moved by r²SCAN's step from its k-point to the true top, and the gap of 3.3 eV is HSE06's by our DFT code. These values leave out spin–orbit coupling, which narrows the ground state's gap by 0.53 eV.", "As the Fermi level rises through the gap, the defect's charge seems to go from +1 to −1. (+1/−1) isn't settled: at a charge of 0, the search for a trapped hole found only one that has at most a quarter of its orbital on any one atom, and whose depth this method can't give. Such a carrier can still be a small polaron that one atom shares with its neighbours. By r²SCAN or r²SCAN+rVV10, with the self-interaction taken out, most that we examined had over two thirds of their orbital on seven atoms. Whatever that state's energy, the charges +1 and −1 cross 0.21 eV above the valence-band top and 3.12 eV below the conduction-band bottom, so the acceptor level is at least that deep. The charge of +1 may not be stable at all, since the state at a charge of 0 may lie lower.", "Counting from the valence-band top, the study from r²SCAN+rVV10's energies, in the same gap, has (+1/−1) unsettled at 0.06 eV.", "At a charge of −1, it has 6 O at 2.01 Å, where W had 6 O at 1.93 Å. At a charge of +1, it has 6 O at 1.89 to 2.15 Å, where W had 6 O at 1.93 Å, and lies 0.3 Å off the site, and one O atom has moved 0.8 Å off its site, and two O have formed a bond of 1.56 Å.", "At a charge of +1, HSE06 leaves a force of 1.1 eV/Å, net of any in the perfect cell, on an atom, so that state might gain up to some tenths of an eV by relaxing."], "on_the_method": {"known_error": "Only two deep acceptors' levels were checked, which were 0.06 and 0.13 eV deeper than measured."}}, "run_times": {"this_property": ["Our DFT code, r²SCAN single point, 2 runs (19 atoms): 6 s (54 k-points) and 16 s (162 k-points) on 4 vCPUs (Intel Xeon 6975P-C).", "Our DFT code, r²SCAN single point with band energies, 3 runs (19 atoms): from 12 s (54 k-points, bands at 40 k-points) to 15 s (54 k-points, bands at 47 k-points) on 4 vCPUs, summing to 39 s.", "Our DFT code, HSE06 single point with band energies (19 atoms, 54 k-points, bands at 3 k-points): 2.0 min on 16 vCPUs (AMD EPYC).", "Our DFT code, r²SCAN DFPT Γ-point phonons, permittivity and Born charges with their ground state (19 atoms, 4×4×4 k-mesh, further k-points of its own for the field's response): 67 s on 16 vCPUs (AMD EPYC).", "pydefect, finite-size charge corrections, 14 runs: 2 to 5 s each on 4 vCPUs (AMD EPYC), summing to 41 s.", "Its runs, timed or not, include those on the perfect crystal, and the semilocal search for the defect's structures."]}}